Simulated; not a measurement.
{"formula": "MgRhAl11", "space_group": "C2/m", "property": "orbital make-up of the electronic states", "method": {"name": "r²SCAN, with Löwdin's projections of the states", "program": "our DFT code", "known_error": "In our tests on 61 crystals, our DFT code and VASP agreed within 0.05 eV on a centre and 1 point on a share nine times in ten, but another choice of orbitals often changes a share by 10 to 60% of itself, and typically moves a centre by 0.1 eV, or by 0.3 for an early metal's d and 0.7 for a metal's p."}, "notes": ["Our DFT code projects the states on free atoms' orbitals, made orthogonal by Löwdin's method, and our own script averages over energy, so counts and shares are approximate.", "A shell's centre is the mean energy of the middle 80% of its filled states, over all its element's atoms, and its marks are the means around their 10% and 90% points. Its count includes its share of the bonds, so a formally empty shell has one too.", "Energies are from the Fermi level, and states are counted down to −12 eV, or −17 for Al 3p. A shell may have gaps between its marks, so its centre is a mean and needn't be a level. Weight in a distant band can pull a mark far out, and the centre too.", "Densities of states are of both spins, and are converged to about 5%, except beside narrow peaks and in dips. Those at the Fermi level are averaged over about 0.1 eV, so beside a steep edge they take in its tail.", "The rest of the states lies in shells that aren't named, such as most elements' outer s, or in no orbital, as between the atoms. Most metals' empty p shells aren't projected on, so their neighbours' counts and shares take in part of that weight."], "values": {"filled_shells": {"Rh 4d": {"electrons_per_atom": 8.5, "centre_eV": -3.62, "lower_mark_eV": -5.5, "upper_mark_eV": -1.6}, "Al 3p": {"electrons_per_atom": 2.2, "centre_eV": -4.43, "lower_mark_eV": -8.8, "upper_mark_eV": -1.0}}, "states_at_the_fermi_level_per_eV_per_atom": 0.38, "mean_states_per_eV_per_atom_in_ranges_from_the_fermi_level": {"−1.5 to 0 eV": 0.33, "−0.3 to 0 eV": 0.39, "0 to 0.3 eV": 0.37, "0 to 1.5 eV": 0.4}, "shares_at_the_fermi_level_percent": {"Al 3p": 54, "Rh 4d": 8, "the rest": 39}, "states_at_the_fermi_level_per_eV_per_atom_of_its_element": {"Rh 4d": 0.37, "Al 3p": 0.24}}, "structure": {"cell": {"a": 5.181, "b": 12.838, "c": 6.872, "beta": 110.13}, "sites": [["Mg", "2a", 0, 0, 0], ["Rh", "2d", 0, 0.5, 0.5], ["Al", "2c", 0, 0, 0.5], ["Al", "4e", 0.25, 0.25, 0], ["Al", "8j", 0.103, 0.3939, 0.2173], ["Al", "8j", 0.1758, 0.1731, 0.3557]], "relaxed_in": "r²SCAN", "starting_structure": "a calculated one from the Alexandria database"}, "ground_state": {"method": "r²SCAN", "program": "our DFT code", "energy_above_hull_meV_per_atom": 89, "magnetic_order": "none"}, "notes_on_the_results": {"notes": ["Within 1.5 eV of the Fermi level the density of states, per eV and atom and averaged over about 0.1 eV, is highest (0.43) at +1.05 eV. Within 1.5 eV of the Fermi level it is lowest (0.30) at −0.75 eV."]}, "run_times": {"this_property": ["Our DFT code, r²SCAN single point with density of states (13 atoms, 384 k-points, 2,250-point k-mesh for the density of states): 48 s on 16 vCPUs (Intel Xeon)."]}}